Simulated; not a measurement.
{"film": "amorphous In–Ga–Zn oxide (In:Ga:Zn = 3:1:1)", "defect": "an oxygen vacancy", "method": "Plane-wave PAW DFT in VASP 6.6.1, with the potentials In_d, Ga_d_GW, Zn, O and H, at 450 eV, in a periodic amorphous cell of about 72 metal atoms, made self-consistent at the one k-point (¼, ¼, ¼). Each run begins with a rough one in PBEsol, which in a charged cell gives a BRMIX warning, as it starts from neutral atoms. Every run is a single point at a structure that r²SCAN relaxed in our DFT code, in a cell that a learned potential had quenched. A defect's structure is a minimum from a search about one site. It needn't be the lowest there, nor its charge the stable one. The cell has one defect for about 100 O, and a uniform background cancels any charge. Its O are matched to the perfect film's by the least movement, which also names any vacant site, and a distance from the defect is from the nearest of that site and its H. The O K edge is the absorption of X-rays by one O's 1s electron, in the dipole approximation, as the mean of three polarisations. The cell is made self-consistent, without spin, with a whole 1s electron or half of one taken from that O and from the cell, in the meta-GGA r²SCAN or LAK. With that density held, the empty levels are found at four special k-points. A line's energy is its level, plus the cost in total energy of the whole hole in the same functional, plus one constant for each method, which puts crystalline ZnO's highest peak at 537.6 eV, the median of seven published spectra, which span 1.1 eV. Lines are Gaussians, 1 eV wide at half height, and there are no vibrations or excitations of a second electron. Everything is for 528 to 548 eV. The edge is where the cross-section first reaches 0.25 Mb, the mean energy is weighted by it, and a peak is a maximum that stands out by 3% of the highest. An initial-state shift is the depth of r²SCAN's 1s level with no hole, less the mean in the perfect cell. For that, the levels of the half of the atoms that lie furthest from the defect are aligned with the perfect cell's. The O is the hydroxyl's, or at a vacancy the one within 4 Å whose level the vacancy changes most, up or down. It's compared with the O at the same site of the perfect film. A film's spectrum would be the mean over all its O. The initial-state shifts aren't corrected for the charged defect's periodic images or background. In, Ga and Zn count as bonded to O within 2.65, 2.35 and 2.5 Å, and to H within 2.45, 2.2 and 2.25, and H to O within 1.3.", "film's_making": "The film is modelled by 8 cubic, periodic and stoichiometric cells of 168 atoms, with no surface and no hydrogen of their own. A learned potential cooled each from a melt, at 10 K/ps from 1,900 to 700 K, at no pressure. r²SCAN relaxed the cells to zero pressure, though a cube keeps a shear stress of about 1 GPa, and aged them: it put a vacancy (neutral, and +2) or a proton at each O, or a hydride beside each metal atom, relaxed, undid that and relaxed again, and kept any form that was over 0.04 eV lower with no O–O or metal–metal bond. A wider search can still find lower ones. A sputtered or ALD film isn't made so, and its structure may differ.", "known_errors": "At three sites in r²SCAN with a whole hole, a 3×3×3 mesh in place of the four k-points changed the cross-section by 1% on average, and moved the edge and peaks by at most 0.1 eV, though a faint peak can come or go. No larger cell was tried, and no second code has repeated a spectrum.", "lab_check": "Six measured peaks of crystalline β-Ga₂O₃, In₂O₃ and Mg(OH)₂ were compared with our nearest ones. On the scale that we had fixed beforehand, from the highest peaks of ZnO and MgO, r²SCAN's with a whole hole were 1.0 eV off on average, or 30% of the peaks' spacing, which misses our bar of 15%. That matched different peaks of MgO, so after seeing the spectra we set the scale here on ZnO alone. On it the miss is 0.5 eV (15%) with a whole hole in either functional, which is no fresh test. Half a hole does as well on the oxides, but gives no separate first peak in the hydroxide. The heights weren't checked, and we found no measured spectrum of a film like these or of a defect.", "series": "O K edges: oxygen vacancies in amorphous In–Ga–Zn oxide (In:Ga:Zn = 3:1:1)", "cell": {"name": "cell 1, site 124", "atoms_with_no_defect": "In42 Ga14 Zn14 O98", "side_Å": 13.01, "film's_density_g/cm³": 6.27}, "charge": "+2", "metals_about_the_vacant_site_in_the_perfect_film": "In2Zn2", "atoms_within_4_Å_of_the_defect_or_described_below,_by_their_numbers_in_this_cell,_xyz_in_Å": "the vacant site: 0.00 0.00 0.00; O 127: 1.35 -0.31 1.08; In 9: -0.13 1.20 1.54; O 134: -0.03 2.13 -0.60; Zn 58: 1.81 -1.30 -0.48; Zn 67: 0.35 0.93 -2.07; O 82: -1.81 0.12 1.85; O 95: -1.48 -2.30 -0.75; O 92: 1.55 -0.58 -2.38; In 18: -2.25 -1.72 1.05; O 142: -1.50 0.19 -2.79; Zn 61: 0.84 -1.48 2.89; O 109: -0.56 -2.62 2.03; In 21: 3.08 1.05 0.90; Zn 69: -1.49 -1.72 -2.58; O 113: 1.62 2.39 1.93; O 151: 0.46 0.41 3.53; O 101: -1.73 2.80 1.50; O 146: 3.63 -0.41 -0.52; O 117: 2.14 -3.17 -0.41; In 36: 1.36 3.62 0.22; O 77: -3.31 1.87 -0.85; In 30: -3.43 1.32 1.37; O 158: 2.96 2.53 -0.61", "about_this_form": ["The film doesn't go back once this defect is undone, so its changes include a lasting rearrangement."], "O": "atom 92", "is": "the most changed O within 4 Å", "neighbours_(and_how_many_O_each_metal_has)": "Zn at 1.95 Å (4 O), Zn at 1.96 Å (4 O), Zn at 2.05 Å (4 O), In at 2.23 Å (6 O)", "from_the_defect_Å": 2.9, "in_the_perfect_film": "Zn at 1.91 Å (4 O), Zn at 2.03 Å (5 O), In at 2.16 Å (6 O), Zn at 2.28 Å (5 O)", "moved_from_there_Å": 0.08, "initial-state_shift_in_r²SCAN_eV": 0.61, "of_which_the_change_from_the_perfect_film_eV": 0.76, "absorption_in_the_perfect_film": {"cross-section_in_Mb_at_every_0.5_eV_from_528_eV": {"r²SCAN, whole hole": "0.00 0.00 0.00 0.00 0.01 0.03 0.09 0.19 0.30 0.50 0.79 0.97 1.05 1.06 0.99 0.87 0.69 0.61 0.67 0.79 0.79 0.63 0.50 0.44 0.45 0.49 0.46 0.42 0.44 0.46 0.43 0.38 0.35 0.34 0.35 0.37 0.39 0.38 0.34 0.32 0.34", "r²SCAN, half a hole": "0.00 0.00 0.00 0.01 0.03 0.08 0.14 0.21 0.30 0.47 0.68 0.94 1.13 1.15 1.08 0.95 0.85 0.82 0.87 0.99 0.95 0.78 0.64 0.60 0.65 0.64 0.55 0.53 0.56 0.57 0.50 0.43 0.41 0.41 0.42 0.46 0.47 0.41 0.38 0.37 0.37", "LAK, whole hole": "0.00 0.00 0.00 0.00 0.01 0.04 0.11 0.20 0.32 0.54 0.81 0.97 1.03 1.00 0.93 0.83 0.65 0.58 0.64 0.76 0.75 0.60 0.48 0.42 0.43 0.48 0.45 0.41 0.43 0.44 0.41 0.37 0.34 0.34 0.35 0.37 0.40 0.38 0.33 0.32 0.33"}, "peaks_in_eV_(and_Mb)": {"r²SCAN, whole hole": "534.3 (1.06), 537.7 (0.82), 540.6 (0.49), 542.4 (0.46), 546.1 (0.40)", "r²SCAN, half a hole": "534.3 (1.16), 537.6 (1.00), 540.2 (0.67), 542.3 (0.57), 545.8 (0.48)", "LAK, whole hole": "534.1 (1.03), 537.7 (0.78), 540.6 (0.48), 546.1 (0.40)"}, "edge_eV": {"r²SCAN, whole hole": 531.77, "r²SCAN, half a hole": 531.77, "LAK, whole hole": 531.72}, "mean_energy_eV": {"r²SCAN, whole hole": 538.37, "r²SCAN, half a hole": 538.56, "LAK, whole hole": 538.35}}, "absorption_with_the_defect": {"cross-section_in_Mb_at_every_0.5_eV_from_528_eV": {"r²SCAN, whole hole": "0.00 0.00 0.00 0.00 0.00 0.00 0.02 0.09 0.23 0.41 0.68 1.00 1.20 1.35 1.26 0.94 0.68 0.55 0.57 0.68 0.77 0.69 0.49 0.39 0.36 0.37 0.40 0.41 0.40 0.38 0.37 0.40 0.46 0.49 0.43 0.37 0.36 0.37 0.39 0.40 0.40", "r²SCAN, half a hole": "0.00 0.00 0.00 0.00 0.00 0.02 0.07 0.16 0.23 0.34 0.54 0.81 1.18 1.45 1.45 1.23 0.93 0.73 0.71 0.85 1.01 0.86 0.63 0.51 0.47 0.49 0.51 0.51 0.48 0.43 0.43 0.49 0.56 0.53 0.47 0.44 0.44 0.44 0.44 0.45 0.43", "LAK, whole hole": "0.00 0.00 0.00 0.00 0.00 0.00 0.03 0.11 0.26 0.45 0.73 1.01 1.22 1.34 1.15 0.83 0.62 0.53 0.55 0.64 0.74 0.66 0.47 0.38 0.35 0.35 0.38 0.40 0.39 0.36 0.35 0.39 0.46 0.48 0.41 0.36 0.35 0.37 0.39 0.40 0.40"}, "peaks_in_eV_(and_Mb)": {"r²SCAN, whole hole": "534.6 (1.36), 538.1 (0.78), 541.4 (0.41), 544.4 (0.49)", "r²SCAN, half a hole": "534.7 (1.49), 538.0 (1.01), 541.1 (0.51), 544.1 (0.56)", "LAK, whole hole": "534.5 (1.34), 538.1 (0.74), 541.5 (0.40), 544.3 (0.48)"}, "edge_eV": {"r²SCAN, whole hole": 532.06, "r²SCAN, half a hole": 532.09, "LAK, whole hole": 531.96}, "mean_energy_eV": {"r²SCAN, whole hole": 538.5, "r²SCAN, half a hole": 538.68, "LAK, whole hole": 538.47}}, "change_from_the_perfect_film_eV": {"edge": {"r²SCAN, whole hole": 0.29, "r²SCAN, half a hole": 0.32, "LAK, whole hole": 0.24}, "mean energy": {"r²SCAN, whole hole": 0.13, "r²SCAN, half a hole": 0.12, "LAK, whole hole": 0.12}}, "run_times": ["r²SCAN ground state, with core levels and field gradients, in VASP, 2 runs (167 to 168 atoms): 529 to 672 s each on 16 vCPUs (AMD EPYC, Intel Xeon).", "r²SCAN single point with a core hole, and its absorption at that density, in VASP, 2 runs (167 to 168 atoms): 1,561 to 1,797 s each on 16 vCPUs (AMD EPYC).", "r²SCAN single point with half a core hole, and its absorption at that density, in VASP, 2 runs (167 to 168 atoms): 2,038 to 2,603 s each on 16 vCPUs (AMD EPYC, Intel Xeon).", "LAK single point with a core hole, and its absorption at that density, in VASP, 2 runs (167 to 168 atoms): 2,477 to 2,752 s each on 16 vCPUs (AMD EPYC, Intel Xeon).", "LAK ground state, with core levels and field gradients, in VASP, 2 runs (167 to 168 atoms): 858 to 913 s each on 16 vCPUs (AMD EPYC, Intel Xeon)."]}